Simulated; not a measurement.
{"series": "RhI3* → RhI2* + I*, on the clean faces of conductors", "what_changes": "the face", "about": "These values are gathered from the members' own records, and the series may have further members that aren't given here. A pair of members is compared in the methods that have both. The methods disagree on it if two put it in opposite orders, each by more than any stated margin, and it's otherwise too close to tell if one is within that margin. Signs are counted likewise. A percentage is null where the mean size is within the margin. Agreement between methods doesn't show that they're right.", "quantities": [{"quantity": "the reaction's energy, in eV", "methods_and_checks": ["Plane-wave PAW DFT. rev-vdW-DF2 made the structures and vibrations, from starts that learned potentials proposed, and r²SCAN+rVV10, optB88-vdW and RPBE are single points on those structures. optB88-vdW is close kin to rev-vdW-DF2, so their agreement shows little, and RPBE has no dispersion, so it binds large fragments too weakly. A star marks what is adsorbed. Each fragment is alone in its cell on a clean face, where a film that grows is crowded and rough. Energies are electronic, with no zero-point energy unless they say so. Against 9 binding energies of H, O and small molecules on Ru, Rh and Ir, derived from measurements, the mean absolute error was 0.33 eV (29% of the mean size) in rev-vdW-DF2, 0.49 (43%) in r²SCAN+rVV10, 0.33 (29%) in optB88-vdW and 0.29 (25%) in RPBE. In rev-vdW-DF2, all of them were too strong. RPBE's error is mostly that of NH₃ and two alkanes, which it binds too weakly or not at all. In rev-vdW-DF2, 7 differences between them of over 0.2 eV (0.61 on average) were 25% off, and 100% had the right sign. So rev-vdW-DF2 missed our pass mark (0.2 eV and 25%, with differences under 50% off and 85% right in sign). Trends between faces are barely tested. No measured case had a halogen, a precursor or a large ligand, or was on Mo or a compound. In all 26 whole reactions that were checked against tabulated enthalpies (of metal halides, carbonyls and RuO₄), all four methods put the way from the gaseous precursor to the film too far uphill, by a mean 1.6 to 1.9 eV a molecule (47% to 57% of the mean size). Their spread doesn't show this error, and how it's shared among the steps is unknown."], "members": [{"member": "MnP-type RhSi(011)", "rev-vdW-DF2": -0.45, "r²SCAN+rVV10": -0.42, "optB88-vdW": -0.45, "RPBE": -0.19}, {"member": "Rh(111)", "rev-vdW-DF2": -0.03, "r²SCAN+rVV10": -0.05, "optB88-vdW": -0.05, "RPBE": -0.1}, {"member": "RhAl(110)", "rev-vdW-DF2": -0.23, "r²SCAN+rVV10": -0.27, "optB88-vdW": -0.22, "RPBE": -0.34}], "agreement": {"margin": 0.05, "all methods but RPBE": {"on_each_member's_sign": {"agree": 2, "disagree": 0, "too_close_to_tell": 1}, "on_each_pair's_order": {"agree": 3, "disagree": 0}}, "all methods": {"on_each_member's_sign": {"agree": 2, "disagree": 0, "too_close_to_tell": 1}, "on_each_pair's_order": {"agree": 2, "disagree": 1}}, "r²SCAN+rVV10 against rev-vdW-DF2": {"on_each_member's_sign": {"agree": 2, "disagree": 0, "too_close_to_tell": 1}, "on_each_pair's_order": {"agree": 3, "disagree": 0}, "mean_difference": -0.01, "mean_absolute_difference_as_percent_of_the_mean_size": 12.7, "mean_absolute_difference_in_changes_between_members_as_percent_of_their_mean_size": 16.7}, "optB88-vdW against rev-vdW-DF2": {"on_each_member's_sign": {"agree": 2, "disagree": 0, "too_close_to_tell": 1}, "on_each_pair's_order": {"agree": 3, "disagree": 0}, "mean_difference": -0.00333, "mean_absolute_difference_as_percent_of_the_mean_size": 4.2, "mean_absolute_difference_in_changes_between_members_as_percent_of_their_mean_size": 7.1}, "RPBE against rev-vdW-DF2": {"on_each_member's_sign": {"agree": 2, "disagree": 0, "too_close_to_tell": 1}, "on_each_pair's_order": {"agree": 2, "disagree": 1}, "mean_difference": 0.0267, "mean_absolute_difference_as_percent_of_the_mean_size": 62.0, "mean_absolute_difference_in_changes_between_members_as_percent_of_their_mean_size": 88.1}}}, {"quantity": "the barrier, as the rise from the reactants to the highest of them, the top and the products, in eV", "methods_and_checks": ["Plane-wave PAW DFT. rev-vdW-DF2 made the structures and vibrations, from starts that learned potentials proposed, and r²SCAN+rVV10, optB88-vdW and RPBE are single points on those structures. optB88-vdW is close kin to rev-vdW-DF2, so their agreement shows little, and RPBE has no dispersion, so it binds large fragments too weakly. A star marks what is adsorbed. Each fragment is alone in its cell on a clean face, where a film that grows is crowded and rough. Energies are electronic, with no zero-point energy unless they say so. Against 15 barriers of small molecules on Ru, Rh, Ir and NiAl, derived from measurements (three are those of functionals that match molecular beams, one of them RPBE), the mean absolute error was 0.41 eV (46% of the mean size) in rev-vdW-DF2, 0.50 (55%) in r²SCAN+rVV10, 0.35 (39%) in optB88-vdW and 0.16 (18%) in RPBE. On average rev-vdW-DF2 put the 7 from the gas 0.56 eV (77%) too low, the 5 splittings on the surface 0.29 eV (31%) too low and the 3 recombinations 0.28 eV (22%) too high. In rev-vdW-DF2, 29 differences between them of over 0.2 eV (0.87 on average) were 58% off, and 86% had the right sign. So rev-vdW-DF2 missed our pass mark (0.2 eV and 25%, with differences under 50% off and 85% right in sign). RPBE met it. Trends between faces are barely tested. No measured case had a halogen, a precursor or a large ligand, or was on Mo or a silicide. In all 26 whole reactions that were checked against tabulated enthalpies (of metal halides, carbonyls and RuO₄), all four methods put the way from the gaseous precursor to the film too far uphill, by a mean 1.6 to 1.9 eV a molecule (47% to 57% of the mean size). Their spread doesn't show this error, and how it's shared among the steps is unknown."], "members": [{"member": "MnP-type RhSi(011)", "rev-vdW-DF2": 0.16, "r²SCAN+rVV10": 0.2, "optB88-vdW": 0.11, "RPBE": 0.25}, {"member": "Rh(111)", "rev-vdW-DF2": 0.23, "r²SCAN+rVV10": 0.25, "optB88-vdW": 0.16, "RPBE": 0.19}, {"member": "RhAl(110)", "rev-vdW-DF2": 0.09, "r²SCAN+rVV10": 0.1, "optB88-vdW": 0.06, "RPBE": 0.07}], "agreement": {"margin": 0.05, "all methods but RPBE": {"on_each_member's_sign": {"agree": 3, "disagree": 0}, "on_each_pair's_order": {"agree": 1, "disagree": 0, "too_close_to_tell": 2}}, "all methods": {"on_each_member's_sign": {"agree": 3, "disagree": 0}, "on_each_pair's_order": {"agree": 1, "disagree": 1, "too_close_to_tell": 1}}, "r²SCAN+rVV10 against rev-vdW-DF2": {"on_each_member's_sign": {"agree": 3, "disagree": 0}, "on_each_pair's_order": {"agree": 2, "disagree": 0, "too_close_to_tell": 1}, "mean_difference": 0.0233, "mean_absolute_difference_as_percent_of_the_mean_size": 14.6, "mean_absolute_difference_in_changes_between_members_as_percent_of_their_mean_size": 21.4}, "optB88-vdW against rev-vdW-DF2": {"on_each_member's_sign": {"agree": 3, "disagree": 0}, "on_each_pair's_order": {"agree": 1, "disagree": 0, "too_close_to_tell": 2}, "mean_difference": -0.05, "mean_absolute_difference_as_percent_of_the_mean_size": 31.3, "mean_absolute_difference_in_changes_between_members_as_percent_of_their_mean_size": 28.6}, "RPBE against rev-vdW-DF2": {"on_each_member's_sign": {"agree": 3, "disagree": 0}, "on_each_pair's_order": {"agree": 2, "disagree": 1}, "mean_difference": 0.01, "mean_absolute_difference_as_percent_of_the_mean_size": 31.2, "mean_absolute_difference_in_changes_between_members_as_percent_of_their_mean_size": 92.9}}}]}